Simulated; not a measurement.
{"formula": "LaFe2Ge2", "space_group": "I4/mmm", "property": "phonon-limited electrical resistivity", "method": {"name": "An attempt at harmonic phonons and their coupling to the electrons by linear response in r²SCAN, without spin–orbit coupling, and then at the Boltzmann equation, whose result our own script scales to the converged plasma energy", "program": "dft", "known_error": "In our tests it gave 0.35 to 1.6 times the measured resistivities of 37 compounds, and typically 0.85 times."}, "notes": ["The DFT code relaxed the crystal again in r²SCAN, where its volume is 6.2% smaller, its cell's proportions change by 10% and its atoms move by up to 0.25 Å. Linear response gave its harmonic phonons and their coupling to the electrons, on a mesh that stands for a supercell 12 Å wide. The electrons' smearing of 0.4 eV, with which the phonons were calculated, can hide a weak charge-density wave. For the sums over the Fermi surface, the phonons and their coupling were interpolated onto a much denser mesh.", "By Drude's formula, the resistivity is scaled from the plasma energy on the Fermi surface's mesh to the converged one. The mean free path isn't scaled, and its change with the mesh isn't given. With an eighth of the points on the mesh for the Fermi surface, the resistivity comes out within 1%, and the wire's differs by under 1%. The full mesh's density of states is within 3% of the converged one. The phonons' own mesh wasn't refined. At q = (0.5, 0, 0.5) in the reciprocal axes of the cell that is given, where a distortion would double the primitive cell, the phonons are merely interpolated, so an instability there could be missed.", "The remaining notes are on the crystal's structure and ground state.", "r²SCAN puts the magnetic metals Cr, Fe and Co too low in energy beside many of their compounds, so one that has been made can seem unstable, most of all where that element is among its competing phases.", "r²SCAN can give a metal moments that are too large, or that the real one lacks, and can choose the wrong order."], "caution": "Some of these results are doubtful; see the notes after them.", "values": {"resistivity_300K_microohm_cm": null}, "structure": {"cell": {"a": 4.085, "c": 10.976}, "sites": [["La", "2a", 0, 0, 0], ["Fe", "4d", 0, 0.5, 0.25], ["Ge", "4e", 0, 0, 0.3787]], "relaxed_in": "r²SCAN", "starting_structure": "a calculated one from the Materials Project"}, "ground_state": {"method": "r²SCAN", "program": "dft", "energy_above_hull_meV_per_atom": 43, "magnetic_order": "ferromagnetic"}, "notes_on_the_results": {"notes": ["No value is given. The ground state has moments, which a run in PBEsol didn't keep, and this calculation is of the crystal without them.", "The run's numbers follow all the same. They may be far off.", "By the Boltzmann equation, phonons give a perfect crystal 27.8 μΩ cm at 300 K, as the inverse of its mean conductivity. It is 42.5 in the plane of a and b, and 16.5 along c.", "Carriers, in r²SCAN: a plasma energy of 3.19 eV, 0.58 states per eV per atom at the Fermi level, and a root mean square speed of 0.34 × 10⁶ m/s. The plasma energy is a root mean square over directions. It is 2.54 in the plane of a and b, and 4.20 along c.", "Scattering: λ = 0.23, and λ_tr = 0.25 with each collision counted by how much it turns the current. Half of λ_tr comes from phonons under 14.6 meV. The lifetime, by Drude's formula, is 17.2 fs.", "In μΩ cm, the resistivity is 1207 λ_tr over the square of the plasma energy in eV, times 0.95 for how fully 300 K excites the phonons, and times 1.00 for the rest: the current favours the states that scatter least, and the bands change within kT of the Fermi level. With only the temperature and the phonons' excitation changed, as in Ziman's formula, it rises by 0.365% per K at 300 K, and falls to 4.41 μΩ cm at 77 K, where that formula errs high. Half of the resistivity at 77 K comes from phonons under 12.5 meV.", "The mean free path, weighted by the current, is 6.35 nm. A square wire 8 nm wide along c, the best of three directions at right angles, would have 27.1 μΩ cm, if its walls scatter every electron diffusely. Wires in other directions may differ: in our two tests on cubic metals, they gave up to 7% more in NiAl, and about twice as much in ReO₃."]}, "run_times": {"this_property": ["r²SCAN single point, 2 runs (5 atoms): 5 s (128 k-points) and 11 s (1,125 k-points) on 4 vCPUs (AMD EPYC).", "r²SCAN relaxation, 2 runs (5 atoms): 9 s (512 k-points, 2 steps) and 14 s (400 k-points, 6 steps) on 4 vCPUs (AMD EPYC).", "r²SCAN DFPT electron–phonon coupling with its ground state, Boltzmann resistivity and Eliashberg equations (5 atoms, 432 k-points, 16-point q-mesh, 8,192-point fine k- and q-mesh): 52 min on 16 vCPUs (AMD EPYC).", "Together these used 14 vCPU-hours."]}}